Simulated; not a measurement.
{"formula": "CaLa2Mg6", "space_group": "P6/mmm", "property": "Bader charges", "method": {"name": "r²SCAN, with Bader's analysis of the density", "program": "our DFT code", "known_error": "In our tests on over 100 crystals, our DFT code's and VASP's mean charges of an element differed by 0.01 e in the median, and by about 0.3 e at most, in perchlorates, where our DFT code's match a calculation with all the electrons."}, "notes": ["A Bader charge is not an oxidation state: in a salt it's usually smaller, and in an alloy it also counts how the atoms share the space.", "Our own script averages the atoms' charges, and gives any maximum of the density on a bond between two like atoms of a non-metal or metalloid to those atoms.", "Electrons between the atoms, as in an electride, count as an atom's unless the density has a maximum there."], "values": {"mean_charges_e": {"Ca": 1.17, "La": 0.56, "Mg": -0.29}, "mean_basin_volumes_Å3": {"Ca": 18.0, "La": 32.1, "Mg": 28.3}, "electrons_outside_the_atoms_per_formula_unit": 0.56}, "structure": {"cell": {"a": 9.302, "c": 3.443}, "sites": [["Ca", "1a", 0, 0, 0], ["La", "2c", "1/3", "2/3", 0], ["Mg", "6k", 0.3324, 0, 0.5]], "relaxed_in": "r²SCAN", "starting_structure": "a calculated one from the Alexandria database"}, "ground_state": {"method": "r²SCAN", "program": "our DFT code", "energy_above_hull_meV_per_atom": 55, "magnetic_order": "none"}, "notes_on_the_results": {"notes": ["The density has maxima away from the nuclei, whose 0.56 electrons per formula unit belong to no atom.", "The basins leave out 2% of the cell, where the density is under 0.001 electrons per bohr³ or belongs to no atom."]}, "run_times": {"this_property": ["Our DFT code, r²SCAN single point with Bader charges (9 atoms, 378 k-points): 26 s on 4 vCPUs (AMD EPYC)."]}}